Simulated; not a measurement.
{"material": "amorphous Al₄₉Si₂₈Hf₂₃ oxide", "nominal_atomic_percent": {"Al": 17.79, "Hf": 8.35, "O": 63.7, "Si": 10.16}, "how_its_cells_were_made": "The learned potential PET-MAD-S 1.6 cooled 6 melts of about 101 atoms (starting temperature 3900 to 4500 K) at 86 to 98 K/ps, with its pressure corrected to DFT's, to 45% of their starting temperature, and then to 300 K in a few ps. VASP, in r²SCAN+rVV10 without spin, then relaxed each glass's atoms and volume at 0 K. Springs kept the hot anions from pairing. So fast a quench leaves more disorder than a real glass has, and the composition may really crystallise or unmix.", "cell": "Number 1 of 6. One cell's values scatter about the glass's.", "atoms_in_the_cell": {"Al": 18, "Hf": 8, "O": 63, "Si": 10}, "structure": {"method": "A learned potential's quench, last relaxed in r²SCAN+rVV10 by our DFT code.", "cubic_cell_side_angstrom": 10.486, "positions_angstrom": {"Al": [[4.42, 3.32, 0.53], [3.69, 5.18, 8.66], [3.98, 1.92, 7.91], [0.48, 2.82, 8.9], [0.39, 9.18, 4.74], [8.87, 7.19, 6.45], [3.73, 0.34, 10.1], [5.94, 10.43, 7.18], [7.24, 4.07, 0.01], [2.63, 8.23, 9.25], [0.69, 0.15, 9.27], [9.22, 0.61, 0.46], [10.23, 4.51, 1.16], [1.38, 9.74, 1.71], [10.41, 1.5, 3.27], [10.32, 5.89, 4.34], [3.18, 1.82, 4.57], [1.25, 1.38, 6.37]], "Hf": [[1.95, 6.62, 6.25], [4.45, 7.13, 3.91], [0.06, 6.29, 9.13], [3.4, 9.62, 6.37], [2.84, 6.53, 1.17], [1.85, 4.24, 3.29], [5.5, 8.39, 0.89], [7.49, 2.56, 2.61]], "O": [[3.01, 5.83, 3.19], [6.15, 6.45, 4.59], [5.32, 10.39, 5.47], [9.96, 1.55, 9.64], [8.97, 1.2, 2.1], [10.24, 9.75, 8.1], [3.76, 0.53, 3.63], [10.4, 6.64, 7.12], [3.25, 3.02, 1.89], [8.07, 2.92, 6.64], [3.97, 7.73, 10.22], [5.29, 8.63, 7.1], [7.64, 10.22, 7.37], [1.73, 2.87, 10.17], [5.78, 1.83, 7.38], [3.91, 4.86, 10.36], [0.19, 2.98, 6.78], [3.15, 1.39, 6.29], [8.61, 3.64, 1.09], [5.01, 6.2, 8.19], [3.76, 3.47, 4.69], [3.77, 3.72, 7.49], [0.59, 7.46, 4.61], [1.45, 10.1, 5.82], [6.89, 3.74, 8.84], [10.31, 4.8, 3.02], [4.13, 2.06, 9.75], [2.52, 8.21, 7.52], [1.49, 7.2, 10.1], [1.41, 2.06, 4.45], [3.79, 5.79, 5.77], [7.97, 10.23, 10.13], [4.29, 0.1, 8.16], [7.73, 8.13, 0.97], [0.44, 10.21, 3.27], [1.5, 1.41, 8.15], [6.46, 8.22, 9.35], [4.94, 10.18, 0.64], [0.12, 9.98, 0.48], [9.25, 2.47, 4.29], [1.21, 5.04, 5.1], [9.64, 6.19, 0.72], [4.81, 6.83, 1.94], [7.18, 4.15, 3.73], [8.06, 6.45, 2.8], [3.15, 8.15, 5.05], [9.07, 7.72, 9.19], [9.73, 0.86, 6.11], [2.25, 8.28, 1.97], [10.26, 4.36, 9.51], [8.72, 5.96, 5.13], [6.36, 1.09, 3.32], [6.11, 3.14, 1.07], [7.04, 5.76, 0.35], [2.3, 9.88, 9.6], [2.08, 5.67, 8.08], [2.38, 0.7, 1.18], [0.71, 2.6, 2.06], [9.3, 8.87, 5.8], [7.37, 7.01, 7.22], [1.5, 4.99, 1.33], [5.92, 4.17, 6.27], [5.39, 8.98, 3.16]], "Si": [[5.28, 10.48, 3.82], [2.0, 2.27, 1.1], [9.17, 10.05, 6.98], [7.43, 5.68, 4.08], [6.67, 3.21, 7.36], [7.98, 8.66, 9.86], [9.38, 2.48, 5.91], [4.33, 4.29, 6.0], [5.99, 7.41, 7.91], [8.14, 6.54, 1.2]]}}, "density": {"method": "The volume that VASP's r²SCAN+rVV10 gave after the learned potential's quench.", "known_error": "It was 4% from the measured density (root mean square) in 45 oxide glasses and dense films.", "g_per_cm3": 4.61}, "thermal_conductivity": {"method": "Calculated by the harmonic theory of Allen and Feldman, in r²SCAN+rVV10 without spin, by our plane-wave PAW DFT code. That relaxed the cell's atoms again at its volume, to 0.003 eV/Å, and found its force constants by perturbation theory, at 500 eV and Γ. They were interpolated to 4×4×4 wavevectors, with the long-ranged forces of the Born charges. A mode's diffusivity sums its couplings to the others by the heat flux, and we gave that sum's delta function a Gaussian's standard deviation of 1.4 meV, which is four spacings of the lower half of the modes. The modes have Bose–Einstein statistics, and the structure is frozen at every temperature. Anharmonicity, the long free paths of sound waves, any electrons' heat and a film's interfaces are left out.", "known_error": "It usually reads low, and it failed its check on films. For about 55 bulk oxide glasses at room temperature, it gave a median 0.8 of the measured value, and 0.65 to 1.1 for eight in ten. About a quarter of those were measured as diffusivities, which we multiplied by our own heat capacities. For 19 oxide and nitride films the median was 0.8 too, but that range was 0.5 to 1.6, and it predicted the changes between one laboratory's films no better than assuming none. In–Zn and In–Ga–Zn oxides read 0.45 to 0.75, and no oxide of Hf or Zr could be checked. Other temperatures are nearly unchecked, and the cold values can be much lower still, as Si₃N₄'s was at 100 K.", "at_300_k_w_per_m_k": 0.911, "along_x_y_and_z_at_300_k_w_per_m_k": [0.892, 0.889, 0.953], "by_temperature_w_per_m_k": {"100 K": 0.378, "150 K": 0.571, "200 K": 0.72, "250 K": 0.83, "300 K": 0.911, "400 K": 1.02, "500 K": 1.08, "600 K": 1.12}}, "dielectric_response": {"method": "Perturbation theory in r²SCAN+rVV10 by our DFT code, on a shifted 2×2×2 mesh, with the ions' part from the harmonic modes at Γ. One soft mode can dominate that part in a cell.", "known_error": "These weren't themselves checked against measurements. In 356 oxide cells both constants were a median 2% above those of a method in VASP, whose static constant erred by about 25% against measured oxides. That one was 1.6 to 1.8 times too high for five of nine films with much La or Zr, and only 0.4 to 0.6 of the four highest measured constants, those of Nb₂O₅, SrTa₂O₆, LaLuO₃ and a bismuth borate.", "electronic_dielectric_constant": 3.04, "static_dielectric_constant": 9.36, "mean_born_charges_e": {"Al": 2.86, "Hf": 4.54, "O": -1.93, "Si": 3.37}}, "run_times": ["r²SCAN+rVV10 relaxation, perturbation theory with a field and Allen–Feldman sums in our DFT code (99 atoms): 442 s on 16 vCPUs (AMD EPYC)."]}